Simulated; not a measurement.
{"material": "amorphous Hf₀.₆Pr₀.₄O₁.₃₁N₀.₃₃ on monolayer MoSe₂", "family": "amorphous insulators on monolayer channels", "design": {"channel": "MoSe2", "host": "Hf", "guest": "Pr", "share": 0.4, "nitrogen": 0.2}, "what": "band alignment of amorphous Hf₀.₆Pr₀.₄O₁.₃₁N₀.₃₃ and monolayer MoSe₂, as the mean of 16 stacks", "method": "A stack is periodic, with one perfect trigonal prismatic sheet of 12 formula units between the two faces of a film of the insulator. The film was melted and quenched alone by the learned potential PET-MAD, with every mass set to 25 u, and four hydrogens on each face, which extra anions balance (two H₂O in an oxide). Restraints kept it within 21 Å, the anions apart, and each hydrogen on an anion near its face. That potential, with D3's dispersion, laid the sheet on the film and set the stack's height. Then r²SCAN+rVV10 relaxed its atoms for up to about eight steps at Γ, and r²SCAN at one other k-point lined up the sheet and the film's middle by the potentials at their atoms. The insulator's edges are medians over 6 cells of the glass alone, which PET-MAD quenched and r²SCAN relaxed. They are from PBE0 with 1/ε∞ of exact exchange, in one snapshot of PET-MAD's zero-point and 300 K vibrations. The sheet is cut from the 2H crystal, as r²SCAN+rVV10 relaxes that. Its edges are the free sheet's in HSE06, each moved as spin–orbit coupling moves r²SCAN's. The code is our DFT code, but for the crystal, the spin–orbit shifts and the glass's ε∞, which are VASP's. The optical permittivity is from r²SCAN in VASP.", "check_against_measurements": {"summary": "This method failed its check, against 20 barriers for holes by photoemission on MoS₂ and WS₂ of one or more layers. A change of insulator was 1.31 eV off (root mean square), where 0.5 was allowed and predicting no change gives 1.28. The values were 1.0 eV off, and the worst, one each of TiO₂ and ZnO, 2.5 eV. Three changes of channel on silica were 0.95 eV off, against 0.57. Six conduction edges by internal photoemission were from 0.4 eV too low to 1.4 eV too high. These figures are from before hydrogen was tethered to the anions in the melt. The channel's gap, which the barrier for electrons subtracts, is unchecked, as are the density, the permittivity and the bonds.", "properties": {}}, "known_limit": "Where our DFT code holds a lanthanide's 4f shell in the core, it uses pslibrary's PAW files with an added f projector. That projector was set by agreement with VASP, so a repeat in VASP isn't wholly independent.", "caveats": ["The barriers rest on the dipoles of the film's faces, which the potential and the assumed amount of hydrogen set, and the standard errors leave that out. The potential feels no long-range field, and nothing keeps a film unpolarised. So a stack's barriers are for the film's middle, between faces whose own can differ by 2 eV. An insulator that is grown on a sheet may meet it quite differently, and its screening of the sheet's gap isn't included.", "A stack has a gap if r²SCAN gives it over 0.3 eV at its one k-point. The others are averaged in, and the mean is unsound if they are the majority.", "The learned potential treated Pr as La. DFT has Pr with its 4f shell in the core, so the edges leave out any 4f levels.", "By our own rule, a cell is partly crystallised if its cations' strongest Bragg peak is over half a perfect crystal's. Glassy ones have 0.15 to 0.4 of it, and some lie between.", "The hybrid's gaps of these glasses can miss those of real films by about 2 eV either way. Silica's is 9.9 eV against a measured 8.9 (Afanas'ev and Stesmans, 2000).", "The quick quench leaves defects in some films, such as molecules of water, or silicon with under four anions."], "percent_of_stacks_with_a_gap": 93.75, "channel_gap_ev": 1.799, "values": {"electron_barrier_ev": 2.563, "hole_barrier_ev": 0.029, "insulator_gap_ev": 4.391, "density_g_cm3": 8.014, "optical_permittivity": 4.622}, "standard_errors_of_sampling": {"electron_barrier_ev": 0.138, "hole_barrier_ev": 0.096, "insulator_gap_ev": 0.161, "density_g_cm3": 0.063, "optical_permittivity": 0.04}, "standard_deviation_between_stacks_ev": 0.277, "with_the_glass_edges_from": {"r2scan": {"electron_barrier_ev": 2.181, "hole_barrier_ev": -0.564}, "hse06": {"electron_barrier_ev": 2.468, "hole_barrier_ev": -0.06}, "dielectric_dependent_pbe0_at_rest": {"electron_barrier_ev": 2.732, "hole_barrier_ev": 0.145}}, "partly_crystallised_but_counted_with_the_rest": {"stacks": "0 of 16", "cells_of_the_glass": "0 of 6"}, "estimate_for_four_sheets": {"how": "No such stack was calculated. Four free sheets' edges are placed by the potentials at their outermost sheet's atoms, in the monolayer's line-up. They are from a 6×6 k-mesh, which can widen the gap by about 0.1 eV.", "electron_barrier_ev": 2.602, "hole_barrier_ev": 0.25, "channel_gap_ev": 1.539}, "definitions": "The barrier for holes is the channel's valence edge less the insulator's, and that for electrons is the insulator's conduction edge less the channel's. By our own rule, the glass's valence edge passes over one filled level for every 20 anions, which in oxides usually puts it 0.2 to 0.7 eV under the highest, and with nitrogen can put it further. Its conduction edge passes over up to as many empty levels that are spread over fewer than ten atoms.", "run_times": ["r²SCAN and HSE06 on the channel in our DFT code, 2 runs (3 to 12 atoms): 10 to 58 s each on 16 vCPUs (AMD EPYC).", "melt, quench and vibrations of the glass with PET-MAD, 6 runs (100 atoms): 880 to 1,924 s each on 4 vCPUs (AMD EPYC, Intel Xeon).", "r²SCAN relaxation of the glass in our DFT code, 6 runs (100 atoms): 159 to 1,098 s each on 16 vCPUs (AMD EPYC).", "levels of the glass in our DFT code, once with HSE06 and twice with dielectric-dependent PBE0, 6 runs (100 atoms): 478 to 856 s each on 16 vCPUs (AMD EPYC, Intel Xeon).", "melt and quench of the film with PET-MAD, 16 runs (130 atoms): 857 to 2,210 s each on 4 vCPUs (AMD EPYC, Intel Xeon).", "relaxation of the sheet on the film with PET-MAD and D3, 16 runs (166 atoms): 291 to 896 s each on 4 vCPUs (AMD EPYC, Intel Xeon).", "r²SCAN+rVV10 relaxation of the stack in our DFT code, 16 runs (166 atoms): 149 to 264 s each on 16 vCPUs (AMD EPYC, Intel Xeon)."]}